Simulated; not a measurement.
{"formula": "Zn8Se7S", "space_group": "F-43m", "property": "point defect", "of": {"defect": "S vacancy"}, "method": {"name": "HSE06 supercell at one k-point, with the atoms relaxed from where r²SCAN left them after a search in PBEsol, and corrected for its size, with r²SCAN's changes of energy in a larger supercell of 128 atoms", "program": "VASP 6.6.1, with our DFT code for the band gap and the permittivities, and pydefect 0.10.1 for the correction", "known_error": "Seven anion vacancies' levels were 0.5 eV from measured ones on average; those tests had no larger supercell and no relaxation in the hybrid."}, "notes": ["Charges from +2 to 0 were calculated, in a supercell of 64 atoms whose images lie 11.3 Å apart. There, at one mean-value k-point, away from Γ, VASP relaxed seven defect structures with PBEsol, and then, with r²SCAN, the best at each charge that the defect held. A relaxation stops, often at its first step in the second functional, once it is predicted to gain under 4 meV more in the first or 8 meV in the second, and that gain is counted. One that runs out of steps may have up to 50 meV left. The size correction (after Kumagai and Oba) uses a static permittivity of 9.4.", "The remaining notes are on the crystal's structure and ground state.", "The gap in r²SCAN is typically 20 to 30% too narrow, by our tests."], "caution": "Some of these results are doubtful; see the notes after them.", "structure": {"cell": {"a": 11.264}, "sites": [["Zn", "16e", 0.1252, 0.1252, 0.1252], ["Zn", "16e", 0.6216, 0.6216, 0.6216], ["Se", "4a", 0, 0, 0], ["Se", "24g", 0.5006, 0.25, 0.25], ["S", "4b", 0.5, 0.5, 0.5]], "relaxed_in": "r²SCAN", "starting_structure": "an ordered model of a disordered alloy, made by putting other elements into a structure from the Materials Project or the Crystallography Open Database and relaxing it with the learned potential PET-OMat"}, "values": {"host_band_gap_eV": 2.46, "stable_charges": null, "transition_levels": [{"charges": "+2/0", "above_valence_band_eV": 1.49, "below_conduction_band_eV": 0.97}]}, "ground_state": {"method": "r²SCAN", "program": "our DFT code", "energy_above_hull_meV_per_atom": 5, "magnetic_order": "none"}, "notes_on_the_results": {"notes": ["VASP then relaxed the perfect cell and three of the defect's structures in HSE06, on the same lattice. The perfect cell's atoms moved by up to 0.01 Å, which gained 0.00 eV, and the defect's structures were given the same moves beforehand. The valence-band top is the perfect cell's highest level, moved by r²SCAN's step from its k-point to the true top. The gap of 2.46 eV is HSE06's by our DFT code on r²SCAN's structure, less the 0.01 eV by which relaxing narrowed it at the cell's k-point.", "The study in r²SCAN has these doubts. A separate search, for the crystal's doping limits, found this defect lower in the first supercell, with a formation energy at the valence-band top of 6.73 eV at a charge of −2. So which charges are stable isn't settled, nor is any level or energy that this undercuts. The hybrid started only from its structures, so a level beside a charge of −2 isn't settled here either.", "With r²SCAN, VASP also relaxed the states that are stable or nearly so in a larger supercell, of 128 atoms whose images lie 15.9 Å apart, and corrected them likewise. That changed their energies by −0.01 eV at +2, +0.02 eV at +1 and 0.00 eV at 0. HSE06 wasn't run in that cell, and its energies at those charges are given the same changes.", "As the Fermi level rises through the gap, the defect's charge seems to go from +2 to 0. (+2/0) lies 1.49 eV above the valence-band top and 0.97 eV below the conduction-band bottom. It takes more than one electron at once (negative U), and there the charge +1 lies 0.50 eV higher. No negative state was found to be stable in the gap.", "Counting from the valence-band top, the study from r²SCAN's energies, in HSE06's gap of 2.47 eV on r²SCAN's structure, has (+2/0) at 1.43 eV.", "At a charge of +2, its 4 nearest Zn (at first 2.37 Å away) move about 0.75 Å outwards. At a charge of 0, its 4 nearest Zn (at first 2.37 Å away) move by up to 0.5 Å outwards and 0.6 Å inwards.", "The defect's own relaxation in HSE06 gained 0.00 eV at +2, 0.01 eV at +1 and 0.03 eV at 0.", "The following capture's numbers are only for information, and aren't settled, since one of its two states isn't counted as stable. At a charge of +1 the defect can capture an electron from the conduction-band bottom, which frees 1.47 eV. The atoms then move, by 14.1 amu^½ Å in mass-weighted distance, and give 1.28 eV to phonons, so the emission peaks at 0.18 eV. Of that relaxation, 0.08 eV is the correction for the cell's size, mostly for the ions' polarisation beyond it. The motion and its forces are only those within the cell. By the forces that set off that motion, the phonons' mean energy is 10 meV, and so the Huang–Rhys factor is 130. That makes the band 0.27 eV wide at half its height in the cold, and 0.61 eV at 300 K. The two states' parabolas cross 0.01 eV up, which is the classical barrier to capture without light. Any error in HSE06's gap passes into these energies. This capture is at the level (+1/0), 0.99 eV above the valence-band top and 1.47 eV below the conduction-band bottom. That isn't among the levels above, since the state at a charge of +1 misses being stable by 0.50 eV where it comes nearest. In that state, with one unpaired electron and 43% of the atoms' spin on three Zn, its 4 nearest Zn (at first 2.37 Å away) move by 0.2 to 0.5 Å outwards.", "No run was made at a negative charge, since the search stops where PBEsol shows no level of the defect's own for more electrons, so such a state isn't ruled out.", "HSE06 often makes so wide a gap too narrow, by a few tenths of an eV or, in the widest, by over 2 eV, so levels may lie further from one edge or both than is given, and one just inside the true gap may be missed."]}, "run_times": {"this_property": ["Our DFT code, r²SCAN single point (16 atoms, 3×3×3 k-mesh): 11 s on 4 vCPUs (AMD EPYC).", "Our DFT code, HSE06 single point with band energies (16 atoms, 3×3×3 k-mesh, bands at 1 k-point): 40 s on 16 vCPUs (AMD EPYC).", "Our DFT code, r²SCAN single point with band energies (16 atoms, 4×4×4 k-mesh, bands at 4 k-points): 17 s on 4 vCPUs (AMD EPYC).", "Our DFT code, r²SCAN DFPT Γ-point phonons, permittivity and Born charges with their ground state (16 atoms, 4×4×4 k-mesh, further k-points of its own for the field's response): 63 s on 16 vCPUs (AMD EPYC).", "pydefect, finite-size charge corrections, 11 runs: 2 to 3 s each on 4 vCPUs (AMD EPYC), summing to 25 s.", "Its runs, timed or not, include those on the perfect crystal, and the semilocal search for the defect's structures."]}}